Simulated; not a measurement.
{"formula": "SrRhIrB2", "space_group": "I-4m2", "property": "electric field gradients and quadrupole couplings", "method": {"name": "r²SCAN", "program": "dft", "known_error": "These runs use's own PAW data, which differ from the ground state's."}, "notes": ["The gradients are for atoms at rest. Vzz is the tensor's principal value of largest size. A coupling is the size of eQVzz/h, for the isotope's tabulated quadrupole moment Q (Stone, IAEA, INDC(NDS)-0833, 2021).", "Spin–orbit coupling is left out, which can move the gradients at and beside Ir. In our tests it moved some heavy elements' by next to nothing, and Bi's in Bi₂Se₃ by over half."], "caution": "Some of these results are doubtful; see the notes after them.", "structure": {"cell": {"a": 3.905, "c": 10.606}, "sites": [["Sr", "2a", 0, 0, 0], ["Rh", "2c", 0, 0.5, 0.25], ["Ir", "2d", 0, 0.5, 0.75], ["B", "4e", 0, 0, 0.325]], "relaxed_in": "r²SCAN", "starting_structure": "a calculated one from the Alexandria database"}, "values": {"sites": {"Sr": {"Vzz_1e21_V_per_m2": -8.7, "asymmetry": 0.0, "isotope": "87Sr", "quadrupole_coupling_size_MHz": 64.1, "highest_NQR_line_MHz": 10.7}, "Rh": {"Vzz_1e21_V_per_m2": 9.72, "asymmetry": 0.0}, "Ir": {"Vzz_1e21_V_per_m2": 32.3, "asymmetry": 0.0, "Vzz_axis": "along c", "isotope": "191Ir", "quadrupole_coupling_size_MHz": 637, "highest_NQR_line_MHz": 319}, "B": {"Vzz_1e21_V_per_m2": 1.18, "asymmetry": 0.35, "isotope": "11B", "quadrupole_coupling_size_MHz": 1.15, "highest_NQR_line_MHz": 0.589}}}, "ground_state": {"method": "r²SCAN", "program": "dft", "energy_above_hull_meV_per_atom": 51, "magnetic_order": "none"}, "notes_on_the_results": {"notes": ["By Löwdin's projections in the DFT code, Ir's d orbitals hold 7.83 electrons, and dxy + dx²−y² − (dxz + dyz)/2 − dz² is −0.31, with z along the axis of Vzz. These counts move charge from anions to cations, so they compare only between sites with like neighbours, and to about 0.03 electron. A positive imbalance makes Vzz more positive, but uneven p orbitals, which aren't counted, often outweigh it.", "The gradient at Ir is less sure than the known error says.", "At Sr, Rh and B, a coarser mesh of k-points may change the gradient by up to a quarter, or by 0.04 × 10²¹ V/m² where it is small."]}, "run_times": {"this_property": ["r²SCAN single point with electric field gradients (5 atoms, 5,400 k-points): 34 s on 4 vCPUs (Intel Xeon).", "r²SCAN single point with electric field gradients on a coarser k-mesh as a check (5 atoms, 2,304 k-points): 10 s on 4 vCPUs (AMD EPYC).", "r²SCAN single point (5 atoms, 1,125 k-points): 14 s on 4 vCPUs (AMD EPYC).", "Together these used 3.9 vCPU-minutes."]}}